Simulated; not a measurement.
{"formula": "AgPt(PO4)2", "space_group": "P-1", "property": "magnetic ground state among collinear orders", "method": {"name": "r²SCAN", "program": "dft", "known_error": "On oxides and halides that come out as metals without a U in our tests, it told rightly whether a magnet has a net moment or is an antiferromagnet in 25 of 44, and gave moments to 32 of 38 that have no magnetic order. Its competing phases and elements may have used any of our builds. Put on one zero, their energies agreed within 0.13 meV per atom in nine of ten, but about one magnetic run in fifty ended in another state."}, "notes": ["The moments are spins alone, and a site's is that within a sphere whose radius is about 0.4 of its atom's shortest bond.", "A label such as O3 counts that element's sites, in the structure's order.", "The values with spin–orbit coupling rest on a further run, with no atom moved and the spins started along c. All the others leave it out.", "Without a U, r²SCAN can turn an insulating oxide or halide with moments into a metal.", "r²SCAN can give a metal moments that are too large, or that the real one lacks, and can choose the wrong order."], "caution": "Some of these results are doubtful; see the notes after them.", "values": {"magnetic_order": "ferromagnetic", "kind_of_order_is_decided_in_this_method": true, "net_moment_μB_per_formula_unit": 1.0, "magnetisation_T": 0.074, "site_moments_μB": {"Ag": 0.22, "Pt": 0.13, "O3": 0.09, "O4": 0.04, "O2": 0.06}, "spin_polarisation_at_fermi_level_percent": -94, "whole_band_gap_of_the_insulating_spin_eV": 2.77, "with_spin_orbit": {"sizes_of_spin_moments_μB": {"Ag": 0.22}, "net_spin_moment_μB_per_formula_unit": 0.88}, "without_it_on_the_same_k_points": {"sizes_of_spin_moments_μB": {"Ag": 0.22}, "net_spin_moment_μB_per_formula_unit": 1.0}, "list_of_orders": [{"order": "parallel spins", "energy_meV_per_magnetic_atom": 0}, {"order": "spins opposed in half of the Ag–Ag pairs at 4.72 Å", "energy_meV_per_magnetic_atom": 7.1}, {"order": "spins opposed in all of the Ag–Ag pairs at 4.72 Å", "energy_meV_per_magnetic_atom": 12.1}]}, "structure": {"cell": {"a": 4.713, "b": 4.726, "c": 8.171, "alpha": 82.71, "beta": 83.36, "gamma": 60.84}, "sites": [["Ag", "1a", 0, 0, 0], ["Pt", "1h", 0.5, 0.5, 0.5], ["P", "2i", 0.1908, 0.1983, 0.2935], ["O", "2i", 0.1309, 0.5119, 0.6471], ["O", "2i", 0.1968, 0.872, 0.3575], ["O", "2i", 0.2187, 0.2175, 0.1054], ["O", "2i", 0.4864, 0.2103, 0.35]], "relaxed_in": "r²SCAN", "starting_structure": "a calculated one from the Alexandria database"}, "ground_state": {"method": "r²SCAN", "program": "dft", "energy_above_hull_meV_per_atom": 64}, "notes_on_the_results": {"notes": ["By their coarse meshes of k-points, the list's energies can be several meV off.", "The polarisation is averaged over about 0.1 eV, and is negative since it favours the minority spin.", "The crystal's relaxation began in space group R-3 with 12 atoms in the primitive cell, and didn't keep that symmetry.", "This is the lowest state found from 18 collinear starts. The list's distances and energies, per Ag or Pt atom, are from rougher runs with fewer k-points, on one structure close to the final one. With the two compared states relaxed and with the full k-points, the best other state lies 6.8 meV per Ag or Pt atom higher.", "The starting structure's symmetry leaves electrons in a partly filled degenerate level, so strains that split it were tried too, and led to this state.", "The ground state's Fermi level lies about 0.3 eV below a gap of about 2.4 eV, with 1 hole between them for every 12 atoms. It is a half-metal, with its gap in the majority spin. The polarisation's average reaches an edge of that gap, so the polarisation isn't a half-metal's 100% in the other spin, and the crystal may only be near one.", "Spin–orbit coupling takes the ground state's density of states at the Fermi level from 0.27 to 0.34 per eV per atom."]}}